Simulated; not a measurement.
{"formula": "BaAl(BO3)F2", "space_group": "P-62c", "property": "infrared spectrum", "method": {"name": "r²SCAN, from the harmonic vibrations at Γ and the Born charges", "program": "dft", "known_error": "In our tests of r²SCAN on 200 measured infrared and Raman lines of 41 crystals, half of the frequencies were within 1.6% and nine in ten within 7%, soft ones worst, but no intensity was compared with a measurement."}, "notes": ["By symmetry, the optical modes are 3A1′ + 5E″, seen in Raman spectra alone; 4A2″, seen in infrared spectra alone; 10E′, seen in both Raman and infrared spectra; and 4A1″ + 4A2′, seen in neither.", "Only a few kinds of bond are examined in naming a mode's motion, so it may also stretch others.", "The lines are at their harmonic, transverse frequencies. Stability away from Γ wasn't calculated. Intensities are areas, averaged over directions and for a mole of the formula as it's written. A relative one has the largest as 100, and is null where symmetry forbids the line. Brackets give the direction of the field that is absorbed. Only the main shares of the kinetic energy are given.", "The remaining notes are on the crystal's structure and ground state.", "The gap in r²SCAN is typically 20 to 30% too narrow, by our tests."], "structure": {"cell": {"a": 4.887, "c": 9.373}, "sites": [["Ba", "2a", 0, 0, 0], ["Al", "2c", "1/3", "2/3", 0.25], ["B", "2d", "2/3", "1/3", 0.25], ["O", "6h", 0.3829, 0.0555, 0.25], ["F", "4f", "1/3", "2/3", 0.0538]], "relaxed_in": "r²SCAN", "starting_structure": "a measured one from the Crystallography Open Database"}, "values": {"infrared_active_lines": 14, "strongest_line_cm-1": 1287, "its_intensity_km_per_mol": 1381, "total_intensity_km_per_mol": 4773, "highest_polar_longitudinal_frequency_cm-1": 1383, "lines": [{"frequency_cm-1": 80, "symmetry": "E″", "relative_intensity": null, "raman_active": true, "kinetic_energy": "Ba 96%"}, {"frequency_cm-1": 121, "symmetry": "E′ (⊥ c)", "relative_intensity": 0, "raman_active": true, "kinetic_energy": "O 47%, Al 24%, F 18%", "motion": "shifts BO₃ groups"}, {"frequency_cm-1": 122, "symmetry": "E′ (⊥ c)", "relative_intensity": 18, "raman_active": true, "kinetic_energy": "Ba 46%, O 21%, F 18%"}, {"frequency_cm-1": 127, "symmetry": "A2″ (∥ c)", "relative_intensity": 12, "raman_active": false, "kinetic_energy": "Ba 47%, O 25%, F 16%"}, {"frequency_cm-1": 129, "symmetry": "E″", "relative_intensity": null, "raman_active": true, "kinetic_energy": "F 65%, O 33%"}, {"frequency_cm-1": 133, "symmetry": "A2′", "relative_intensity": null, "raman_active": false, "kinetic_energy": "Ba 98%"}, {"frequency_cm-1": 149, "symmetry": "A1″", "relative_intensity": null, "raman_active": false, "kinetic_energy": "O 35%, F 30%, Al 25%"}, {"frequency_cm-1": 155, "symmetry": "E″", "relative_intensity": null, "raman_active": true, "kinetic_energy": "F 61%, O 39%"}, {"frequency_cm-1": 248, "symmetry": "E′ (⊥ c)", "relative_intensity": 7, "raman_active": true, "kinetic_energy": "F 66%, O 24%"}, {"frequency_cm-1": 272, "symmetry": "E′ (⊥ c)", "relative_intensity": 0, "raman_active": true, "kinetic_energy": "F 79%, O 16%"}, {"frequency_cm-1": 346, "symmetry": "E″", "relative_intensity": null, "raman_active": true, "kinetic_energy": "O 69%, F 31%", "motion": "turns BO₃ groups"}, {"frequency_cm-1": 362, "symmetry": "A1′", "relative_intensity": null, "raman_active": true, "kinetic_energy": "F 60%, O 40%"}, {"frequency_cm-1": 363, "symmetry": "E″", "relative_intensity": null, "raman_active": true, "kinetic_energy": "O 59%, F 41%", "motion": "turns BO₃ groups"}, {"frequency_cm-1": 371, "symmetry": "A2′", "relative_intensity": null, "raman_active": false, "kinetic_energy": "O 57%, F 42%", "motion": "turns BO₃ groups"}, {"frequency_cm-1": 375, "symmetry": "A2″ (∥ c)", "relative_intensity": 5, "raman_active": false, "kinetic_energy": "O 34%, Al 27%, F 25%"}, {"frequency_cm-1": 386, "symmetry": "A1″", "relative_intensity": null, "raman_active": false, "kinetic_energy": "O 36%, F 34%, B 18%"}, {"frequency_cm-1": 471, "symmetry": "A1′", "relative_intensity": null, "raman_active": true, "kinetic_energy": "O 61%, F 39%", "motion": "turns BO₃ groups"}, {"frequency_cm-1": 485, "symmetry": "A2′", "relative_intensity": null, "raman_active": false, "kinetic_energy": "F 56%, O 43%"}, {"frequency_cm-1": 502, "symmetry": "A2″ (∥ c)", "relative_intensity": 35, "raman_active": false, "kinetic_energy": "Al 56%, F 43%", "motion": "stretches Al–F"}, {"frequency_cm-1": 515, "symmetry": "E′ (⊥ c)", "relative_intensity": 48, "raman_active": true, "kinetic_energy": "Al 55%, O 38%"}, {"frequency_cm-1": 517, "symmetry": "E′ (⊥ c)", "relative_intensity": 5, "raman_active": true, "kinetic_energy": "Al 55%, O 37%"}, {"frequency_cm-1": 547, "symmetry": "A1″", "relative_intensity": null, "raman_active": false, "kinetic_energy": "Al 55%, F 35%", "motion": "stretches Al–F"}, {"frequency_cm-1": 703, "symmetry": "A2″ (∥ c)", "relative_intensity": 11, "raman_active": false, "kinetic_energy": "B 76%, O 23%", "motion": "bends BO₃ groups"}, {"frequency_cm-1": 745, "symmetry": "A1″", "relative_intensity": null, "raman_active": false, "kinetic_energy": "B 62%, O 28%", "motion": "bends BO₃ groups"}, {"frequency_cm-1": 746, "symmetry": "E′ (⊥ c)", "relative_intensity": 0, "raman_active": true, "kinetic_energy": "O 72%, Al 20%", "motion": "bends BO₃ groups"}, {"frequency_cm-1": 747, "symmetry": "E′ (⊥ c)", "relative_intensity": 30, "raman_active": true, "kinetic_energy": "O 72%, Al 20%", "motion": "bends BO₃ groups"}, {"frequency_cm-1": 986, "symmetry": "A1′", "relative_intensity": null, "raman_active": true, "kinetic_energy": "O 100%", "motion": "stretches B–O symmetrically"}, {"frequency_cm-1": 987, "symmetry": "A2′", "relative_intensity": null, "raman_active": false, "kinetic_energy": "O 100%", "motion": "stretches B–O symmetrically"}, {"frequency_cm-1": 1287, "symmetry": "E′ (⊥ c)", "relative_intensity": 100, "raman_active": true, "kinetic_energy": "B 73%, O 27%", "motion": "stretches B–O antisymmetrically"}, {"frequency_cm-1": 1289, "symmetry": "E′ (⊥ c)", "relative_intensity": 75, "raman_active": true, "kinetic_energy": "B 73%, O 27%", "motion": "stretches B–O antisymmetrically"}]}, "ground_state": {"method": "r²SCAN", "program": "dft", "energy_above_hull_meV_per_atom": 0, "magnetic_order": "none"}, "notes_on_the_results": {"notes": ["The Born charges, as means over directions and each element's atoms, are 2.71 for Ba, 2.85 for Al, 2.12 for B, −1.74 for O and −1.23 for F. A line's dipole needn't follow from the mean Born charges, since their principal values run from 0.79 to 2.78 for B and from −2.48 to −1.23 for O.", "The remaining notes are on the crystal's structure and ground state.", "The crystal's relaxation began in space group P-6 with 16 atoms in the primitive cell, and ended within 0.03 Å of the higher symmetry of space group P-62c."]}, "run_times": {"this_property": ["r²SCAN DFPT Γ-point phonons, permittivity and Born charges with their ground state (16 atoms, 75 k-points, further k-points of its own for the field's response): 26 s on 16 vCPUs (AMD EPYC)."]}}